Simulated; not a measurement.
{"material": "amorphous In₀.₆Al₀.₄O₁.₅ on GaN", "family": "amorphous insulators on GaN and silicon carbide", "design": {"channel": "GaN", "host": "In", "guest": "Al", "share": 0.4, "nitrogen": 0}, "what": "one cell of amorphous In₀.₆Al₀.₄O₁.₅", "formula": "Al19In29O72", "method": "Quenched from the melt with the learned potential PET-MAD, which also gave the vibrations, and relaxed with its cell in r²SCAN (our DFT code). The gap with vibrations is from one snapshot, so its difference from the gap at rest is noisy. A gap is at Γ. It passes over one filled level for every 20 anions, and up to as many empty ones that are spread over fewer than ten atoms. The optical permittivity is from r²SCAN in VASP.", "check_against_measurements": {"summary": "Barriers for holes were compared with 18 photoemission values from three groups, mostly of simple oxides on GaN. A change of insulator within one group's values was 0.63 eV off, against 1.03 eV for predicting no change, but among the metal oxides alone it was hardly better than predicting no change. Barriers for electrons failed the same check (1.6 eV off, no better than no change), and oxynitrides, the interface's own dipole and the other properties are unchecked.", "properties": {"barrier for holes": {"bar": "missed, with an error in a change of 0.63 eV, where 0.5 was allowed and predicting no change gives 1.03", "least_change_taken_as_resolved": "0.65 eV"}}, "failed": {"barrier for electrons": "an error in a change of 1.63 eV, against a bar of 0.50 and 1.60 for predicting no change"}}, "known_limit": "Against 12 measured cases on GaN and SiC, ten of this method's conduction edges were within about 0.8 eV, as often high as low. MgO's was about 3 eV too low, and that of an oxide of Al and Ti 1.5 eV too high. So a change in the barrier for electrons between insulators was no better than predicting none.", "caveats": ["By our own rule, a cell is partly crystallised if its cations' strongest Bragg peak is over half a perfect crystal's. Glassy ones have 0.15 to 0.4 of it, and some lie between.", "The hybrid's gaps of these glasses can miss those of real films by about 2 eV either way. Silica's is 9.9 eV against a measured 8.9 (Afanas'ev and Stesmans, 2000), and MgO's barriers on GaN are 2.3 eV for holes and 0.1 for electrons, against a measured 1.2 and 2.8 (Supardan and colleagues, 2019)."], "quench_ps": 13.8, "partly_crystallised": false, "density_g_cm3": 5.38, "optical_permittivity_zz": 3.652, "gap_ev": {"r2scan": 2.032, "hse06": 3.025, "dielectric_dependent_pbe0": 3.977, "dielectric_dependent_pbe0_with_vibrations": 3.871}, "cations": {"Al": {"anions_around": 4.526, "median_bond_angstrom": 1.811}, "In": {"anions_around": 5.586, "median_bond_angstrom": 2.158}}, "largest_force_left_ev_angstrom": 0.047, "structure_from_learned_potential": {"lattice_angstrom": [[11.576, 0.0, 0.0], [0.0, 11.576, 0.0], [0.0, 0.0, 11.576]], "sites_fractional": [["Al", 0.6998, 0.7867, 0.7895], ["O", 0.8593, 0.5955, 0.8504], ["Al", 0.0635, 0.6584, 0.2056], ["O", 0.3183, 0.1261, 0.5895], ["O", 0.3186, 0.3378, 0.9908], ["O", 0.3318, 0.021, 0.8326], ["O", 0.9869, 0.0766, 0.0085], ["In", 0.8116, 0.0669, 0.5025], ["O", 0.6255, 0.6999, 0.8883], ["Al", 0.5404, 0.394, 0.7209], ["O", 0.1783, 0.5613, 0.5297], ["In", 0.6388, 0.6515, 0.2831], ["O", 0.5244, 0.0821, 0.7336], ["O", 0.5958, 0.8863, 0.7427], ["In", 0.2204, 0.5196, 0.003], ["O", 0.3597, 0.1154, 0.1662], ["O", 0.1599, 0.1854, 0.8188], ["O", 0.0027, 0.03, 0.7681], ["O", 0.9383, 0.3252, 0.713], ["O", 0.0545, 0.5414, 0.1088], ["O", 0.2525, 0.598, 0.8269], ["O", 0.0269, 0.5532, 0.7161], ["O", 0.7714, 0.7121, 0.6786], ["O", 0.4879, 0.3233, 0.1467], ["O", 0.6044, 0.04, 0.49], ["Al", 0.9212, 0.9092, 0.7227], ["In", 0.8503, 0.8019, 0.2072], ["O", 0.7415, 0.1495, 0.6425], ["Al", 0.0533, 0.0093, 0.3855], ["In", 0.2966, 0.5006, 0.6557], ["In", 0.3177, 0.2705, 0.4948], ["In", 0.7912, 0.0931, 0.229], ["In", 0.2114, 0.4807, 0.3642], ["O", 0.3985, 0.3389, 0.6904], ["O", 0.1201, 0.4019, 0.9105], ["O", 0.1029, 0.0656, 0.5203], ["In", 0.312, 0.3009, 0.1825], ["In", 0.5356, 0.1402, 0.0921], ["O", 0.1195, 0.2866, 0.1067], ["O", 0.4094, 0.9102, 0.6104], ["O", 0.9438, 0.6578, 0.531], ["Al", 0.5892, 0.1513, 0.3886], ["Al", 0.1511, 0.8304, 0.0661], ["O", 0.7329, 0.1258, 0.8885], ["In", 0.7355, 0.5886, 0.9781], ["O", 0.5854, 0.8223, 0.5144], ["O", 0.6027, 0.415, 0.5819], ["O", 0.2267, 0.789, 0.6256], ["In", 0.7125, 0.295, 0.9539], ["O", 0.5044, 0.4664, 0.8472], ["Al", 0.8885, 0.5631, 0.405], ["O", 0.1702, 0.3338, 0.6021], ["O", 0.1841, 0.6601, 0.3052], ["O", 0.5286, 0.2491, 0.9406], ["Al", 0.4755, 0.9516, 0.8264], ["Al", 0.5209, 0.4173, 0.4519], ["In", 0.3495, 0.6533, 0.1851], ["In", 0.8326, 0.0028, 0.9598], ["In", 0.9077, 0.3058, 0.3706], ["Al", 0.3777, 0.7737, 0.6656], ["O", 0.3615, 0.9723, 0.3683], ["O", 0.2827, 0.4833, 0.1967], ["In", 0.3547, 0.1774, 0.7558], ["In", 0.4509, 0.6386, 0.8651], ["Al", 0.0659, 0.142, 0.1336], ["O", 0.7137, 0.8297, 0.3251], ["O", 0.8275, 0.4248, 0.2546], ["O", 0.1302, 0.0637, 0.2574], ["O", 0.0251, 0.4569, 0.3773], ["O", 0.9039, 0.0045, 0.3534], ["O", 0.0027, 0.7819, 0.7336], ["O", 0.4825, 0.7401, 0.2632], ["O", 0.1414, 0.8951, 0.9261], ["O", 0.3729, 0.4501, 0.4802], ["O", 0.1318, 0.8799, 0.4078], ["O", 0.2201, 0.6961, 0.0605], ["O", 0.5059, 0.9866, 0.9791], ["O", 0.6632, 0.3115, 0.7691], ["In", 0.0324, 0.4467, 0.5745], ["In", 0.1091, 0.721, 0.4789], ["O", 0.7463, 0.6667, 0.1369], ["In", 0.965, 0.3907, 0.1331], ["In", 0.7592, 0.7715, 0.5065], ["In", 0.0588, 0.1864, 0.6541], ["O", 0.0251, 0.796, 0.139], ["O", 0.7365, 0.2001, 0.3751], ["In", 0.2591, 0.9661, 0.5266], ["In", 0.6551, 0.3784, 0.2071], ["O", 0.8522, 0.9156, 0.5869], ["O", 0.5703, 0.4849, 0.3244], ["O", 0.9281, 0.2091, 0.5168], ["O", 0.3898, 0.8081, 0.8199], ["O", 0.4118, 0.5566, 0.0272], ["O", 0.6355, 0.4479, 0.0347], ["O", 0.1859, 0.1145, 0.0138], ["O", 0.425, 0.6306, 0.6698], ["O", 0.7929, 0.9511, 0.1216], ["Al", 0.9142, 0.657, 0.704], ["Al", 0.1822, 0.2704, 0.9561], ["O", 0.8582, 0.4371, 0.506], ["O", 0.9436, 0.6674, 0.3006], ["In", 0.5369, 0.8987, 0.3504], ["O", 0.586, 0.0616, 0.2606], ["Al", 0.4758, 0.3965, 0.9927], ["O", 0.9421, 0.2073, 0.2124], ["Al", 0.5561, 0.9473, 0.6034], ["Al", 0.0961, 0.051, 0.8933], ["In", 0.9635, 0.4452, 0.8462], ["Al", 0.654, 0.153, 0.7635], ["O", 0.8635, 0.3855, 0.9844], ["O", 0.8163, 0.8801, 0.8348], ["O", 0.2623, 0.9036, 0.1411], ["O", 0.4984, 0.2666, 0.4155], ["O", 0.2314, 0.2962, 0.342], ["Al", 0.2778, 0.0113, 0.2494], ["In", 0.7784, 0.3249, 0.6184], ["O", 0.7039, 0.2162, 0.1232], ["In", 0.3297, 0.0065, 0.0097], ["In", 0.1682, 0.7568, 0.7993], ["O", 0.746, 0.6166, 0.4186]]}, "structure_after_r2scan": {"lattice_angstrom": [[11.625, -0.089, -0.158], [-0.089, 11.62, -0.173], [-0.158, -0.173, 11.417]], "sites_fractional": [["Al", 0.6932, 0.7823, 0.7868], ["O", 0.8442, 0.5832, 0.8394], ["Al", 0.0635, 0.6581, 0.2036], ["O", 0.3217, 0.1333, 0.6023], ["O", 0.3182, 0.3338, 0.9851], ["O", 0.3402, 0.0282, 0.828], ["O", 0.9852, 0.0715, 0.0111], ["In", 0.8191, 0.066, 0.5023], ["O", 0.6239, 0.7009, 0.8903], ["Al", 0.5491, 0.4016, 0.7211], ["O", 0.1777, 0.5613, 0.5282], ["In", 0.6367, 0.6548, 0.2754], ["O", 0.5346, 0.0775, 0.7286], ["O", 0.5926, 0.882, 0.7409], ["In", 0.2228, 0.5152, 0.001], ["O", 0.3594, 0.116, 0.1641], ["O", 0.1492, 0.1793, 0.82], ["O", 0.9904, 0.0283, 0.7697], ["O", 0.9439, 0.3429, 0.7114], ["O", 0.0492, 0.5435, 0.0995], ["O", 0.2597, 0.5925, 0.8277], ["O", 0.0359, 0.5716, 0.7397], ["O", 0.764, 0.7075, 0.6738], ["O", 0.4884, 0.3226, 0.1429], ["O", 0.5979, 0.0399, 0.4901], ["Al", 0.9115, 0.9075, 0.7226], ["In", 0.8541, 0.8058, 0.2134], ["O", 0.745, 0.1585, 0.6351], ["Al", 0.0563, 0.0069, 0.384], ["In", 0.302, 0.5011, 0.6543], ["In", 0.3255, 0.2713, 0.5018], ["In", 0.7883, 0.0916, 0.2265], ["In", 0.2109, 0.4757, 0.364], ["O", 0.4098, 0.3417, 0.6853], ["O", 0.1211, 0.3969, 0.907], ["O", 0.1087, 0.0701, 0.5194], ["In", 0.3141, 0.2986, 0.1813], ["In", 0.5307, 0.1413, 0.0899], ["O", 0.119, 0.2849, 0.1069], ["O", 0.4046, 0.9078, 0.6141], ["O", 0.9493, 0.6368, 0.5365], ["Al", 0.5923, 0.1514, 0.3915], ["Al", 0.149, 0.8271, 0.0631], ["O", 0.736, 0.129, 0.8864], ["In", 0.7299, 0.5863, 0.9755], ["O", 0.5764, 0.8231, 0.5083], ["O", 0.6116, 0.4261, 0.5837], ["O", 0.2188, 0.7843, 0.6334], ["In", 0.7135, 0.2959, 0.9571], ["O", 0.5098, 0.472, 0.8494], ["Al", 0.8844, 0.5533, 0.3927], ["O", 0.1745, 0.3452, 0.6047], ["O", 0.1865, 0.6581, 0.3045], ["O", 0.5194, 0.2479, 0.928], ["Al", 0.4786, 0.9512, 0.8268], ["Al", 0.5239, 0.4235, 0.4524], ["In", 0.3442, 0.6519, 0.1895], ["In", 0.8288, 0.0027, 0.9588], ["In", 0.9129, 0.2998, 0.3738], ["Al", 0.3686, 0.7763, 0.6746], ["O", 0.3598, 0.9774, 0.3699], ["O", 0.2798, 0.4793, 0.1947], ["In", 0.3841, 0.1868, 0.7715], ["In", 0.4482, 0.6422, 0.8706], ["Al", 0.0658, 0.141, 0.1344], ["O", 0.7124, 0.8312, 0.324], ["O", 0.8248, 0.4288, 0.2639], ["O", 0.1306, 0.062, 0.257], ["O", 0.0267, 0.4485, 0.3524], ["O", 0.9067, 0.9997, 0.3495], ["O", 0.9898, 0.783, 0.7304], ["O", 0.4825, 0.7436, 0.2551], ["O", 0.1405, 0.89, 0.9221], ["O", 0.377, 0.4529, 0.4806], ["O", 0.129, 0.8777, 0.412], ["O", 0.2171, 0.6934, 0.0587], ["O", 0.5056, 0.9886, 0.9825], ["O", 0.6672, 0.3144, 0.7699], ["In", 0.0345, 0.4605, 0.5872], ["In", 0.1055, 0.7186, 0.4773], ["O", 0.7501, 0.6674, 0.1361], ["In", 0.9706, 0.3937, 0.1476], ["In", 0.7462, 0.7707, 0.5042], ["In", 0.0689, 0.195, 0.6541], ["O", 0.0251, 0.7943, 0.139], ["O", 0.7419, 0.1949, 0.3789], ["In", 0.2612, 0.973, 0.5305], ["In", 0.6543, 0.3803, 0.2115], ["O", 0.8423, 0.9135, 0.584], ["O", 0.5659, 0.4903, 0.323], ["O", 0.9363, 0.2067, 0.5211], ["O", 0.3929, 0.8127, 0.8299], ["O", 0.4128, 0.5551, 0.0312], ["O", 0.6355, 0.4454, 0.0372], ["O", 0.1849, 0.1109, 0.0133], ["O", 0.4239, 0.637, 0.6721], ["O", 0.7917, 0.9472, 0.1197], ["Al", 0.9062, 0.654, 0.7032], ["Al", 0.1789, 0.2656, 0.9544], ["O", 0.8661, 0.4328, 0.5004], ["O", 0.9495, 0.668, 0.3053], ["In", 0.5338, 0.9026, 0.3459], ["O", 0.5857, 0.0623, 0.2586], ["Al", 0.4745, 0.3978, 0.9911], ["O", 0.9416, 0.2055, 0.2133], ["Al", 0.5511, 0.9476, 0.603], ["Al", 0.0891, 0.0469, 0.8924], ["In", 0.9639, 0.4521, 0.8601], ["Al", 0.6617, 0.1555, 0.7566], ["O", 0.8661, 0.3848, 0.9933], ["O", 0.8098, 0.8764, 0.8341], ["O", 0.2619, 0.9031, 0.1396], ["O", 0.5077, 0.2708, 0.4165], ["O", 0.24, 0.2929, 0.3441], ["Al", 0.2787, 0.0157, 0.2474], ["In", 0.7826, 0.333, 0.6193], ["O", 0.7, 0.217, 0.1242], ["In", 0.3235, 0.9968, 0.0014], ["In", 0.1486, 0.7319, 0.7934], ["O", 0.7482, 0.6168, 0.4116]]}, "run_times": ["r²SCAN and HSE06 on the channel's crystal in our DFT code (4 atoms): 11 s on 16 vCPUs (Intel Xeon).", "melt, quench and vibrations of the glass with PET-MAD, 6 runs (120 atoms): 2,015 to 5,563 s each on 4 vCPUs (AMD EPYC).", "r²SCAN relaxation of the glass in our DFT code, 6 runs (120 atoms): 135 to 402 s each on 16 vCPUs (Intel Xeon).", "levels of the glass in our DFT code, once with HSE06 and twice with dielectric-dependent PBE0, 6 runs (120 atoms): 400 to 632 s each on 16 vCPUs (Intel Xeon).", "melt and quench of the insulator on the channel with PET-MAD, 10 runs (302 atoms): 809 to 1,799 s each on 16 vCPUs (AMD EPYC, Intel Xeon).", "r²SCAN relaxation of the stack in our DFT code, 10 runs (392 atoms): 377 to 898 s each on 16 vCPUs (Intel Xeon)."]}